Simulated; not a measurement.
{"title": "SiHCl₃(g) → SiHCl₂* + Cl*, at whichever two nearby dimer atoms give the lowest path (bare Ge and bare Ge) on Ge(001)-2×1, strained by −3.0% in its plane", "sort": "dissociative adsorption", "process": "epitaxy on Ge from the vapour, or its doping, pretreatment or contamination", "equation": "SiHCl₃(g) → SiHCl₂* + Cl*", "surface": "Ge(001)-2×1, strained by −3.0% in its plane: rows of dimers, eight to a cell. It is clean. The site is whichever two nearby dimer atoms give the lowest path (Ge and Ge), which are bare. In the equation, * marks a group on the surface.", "molecules": ["trichlorosilane"], "series": [{"series": "dissociative adsorption, as the strain changes (reaction: SiHCl₃(g) → SiHCl₂* + Cl*; crystal: Ge; face: (001)-2×1; cover of the other sites: none; at whichever two nearby dimer atoms give the lowest path (bare Ge and bare Ge))", "what_changes": "the strain", "here": "strained by −3.0% in its plane"}, {"series": "dissociative adsorption, as the crystal changes (reaction: SiHCl₃(g) → SiHCl₂* + Cl*; face: (001)-2×1; cover of the other sites: none; site: whichever two nearby dimer atoms give the lowest path; strain: strained by −3.0% in its plane)", "what_changes": "the crystal", "here": "Ge, at whichever two nearby dimer atoms give the lowest path (bare Ge and bare Ge)"}, {"series": "dissociative adsorption, as the reaction changes (crystal: Ge; face: (001)-2×1; cover of the other sites: none; strain: strained by −3.0% in its plane; at whichever two nearby dimer atoms give the lowest path (bare Ge and bare Ge))", "what_changes": "the reaction", "here": "SiHCl₃(g) → SiHCl₂* + Cl*"}], "method": {"slab": "The slab has 7 atomic layers, and was built, before its strain, at the bulk's r²SCAN+rVV10 lattice constants. Its lowest two layers are held, as is the underside's ending of H. The top's reconstruction and cover were chosen, and weren't tested against others. For this record DFT relaxed all but the 64 held atoms of the slab's 144 (Ge₁₁₂H₃₂), in a periodic cell of 15.52 by 15.52 Å at 90° (2.41 nm²) that is 27.5 Å high.", "dft": "Plane-wave PAW DFT in our DFT code, with a cutoff of 510 eV (around which the plane waves fade out), the single k-point (0.25, 0.25), Gaussian smearing of 0.02 eV and a dipole correction. Each gas is one molecule in a box, at the same cutoff. Structures were converged on r²SCAN+rVV10's own forces, to 0.03 eV/Å unless a doubt says otherwise, by our optimiser, in which a learned potential only chooses the next point. Each energy is then a single point with a search for lower electronic states, magnetic ones included. The values in HSE06-D3(BJ), rev-vdW-DF2 and RPBE are such single points on r²SCAN+rVV10's structures, and not those methods' own minima or saddles. RPBE has no dispersion term, so can put a state that dispersion binds, as it does a large adsorbed molecule, far too high.", "search": "Paths were searched with the potential PET-MAD (PET-MAD-S 1.6, learned from r²SCAN without spin), with D3(BJ) added. From 10 choices of reacting atoms it relaxed 112 poses with the bonds half made, tried to climb from 22 of them to saddles, and drove the bonds from 10 other starts, and found 6 paths, repeats included. The choices were of these sorts: the two halves go to the two atoms of one dimer; the two halves go to neighbouring atoms of two dimers in one row; the two halves go to facing atoms of two dimer rows; the two halves go to opposite ends of two neighbouring dimers. 3 of the lowest paths were then tried in DFT. The record gives one that runs downhill from the gas if there is one, and otherwise the lowest, preferring those without side reactions. Each saddle has a negative curvature in DFT, and was followed down on both sides. A lower path, or another reaction altogether, may exist. Any barrier between the gas and the path's start wasn't searched for in DFT.", "zero_point_terms": "They are harmonic, from the vibrations of 11 atoms at and around the reacting bonds, with all the others held. Each is for r²SCAN+rVV10's own states, and needn't suit a method whose value is between others.", "warnings": "The optimiser's points go through the program's interface for dynamics, which can warn of a trajectory's energy whenever the search jumps to an unrelated structure. A real change of electronic state at a given structure shows against its single point, and is then listed as a doubt."}, "known_errors": ["This sort of step missed our check against measurements. Against 3 measured activation energies of hydrides' and HCl's sticking on Si(001) and Ge(001), with zero-point terms added and the lowest of our mechanisms for each, r²SCAN+rVV10 was off by 0.33 eV on average (98% of their mean size), and too low in each. On the same structures the error was 0.26 eV (77%) in HSE06-D3(BJ), 0.21 eV (62%) in rev-vdW-DF2, 0.19 eV (57%) in RPBE. An apparent activation energy of sticking is only a rough measure of the saddle's energy from the gas.", "In 94 random steps of this kind, a second search with two to four times the tries found a path more than 0.1 eV lower, or one with no barrier, in 6, where barriers averaged 1.0 eV. Six slower ones hadn't ended, and neither search can find a mechanism that wasn't among its routes.", "On our structures, mostly of non-metals, VASP's single points repeated 133 of r²SCAN+rVV10's barriers to 0.008 eV on average (1% of their mean size), and 159 reaction energies to 0.012 eV (1%). A finer k-mesh moved such values by under 0.01 eV on average (under 1%), and by 0.17 eV at most.", "Energies are electronic ones, extrapolated to no smearing, with no zero-point, thermal or entropy terms and no spin–orbit coupling. They hold for this slab and coverage, and the slab's size wasn't varied for this case."], "reacting_bonds": {"site_and_mechanism": "the two halves go to the two atoms of one dimer", "bonds_to_form": ["Si145–Ge12", "Cl146–Ge11"], "bonds_to_break": ["Si145–Cl146"]}, "outcome": "One saddle was found on the path.", "values": [{"quantity": "barrier", "definition": "The energy of the saddle less that of the path's start.", "eV": {"r²SCAN+rVV10": 0.4, "HSE06-D3(BJ)": 0.4, "rev-vdW-DF2": 0.44, "RPBE": 0.58}, "agreement": "The slab's 3 methods with dispersion span 0.04 eV, or 10% of r²SCAN+rVV10's value.", "zero_point_term_to_add_eV": {"r²SCAN+rVV10": -0.02}}, {"quantity": "saddle's energy from the gas", "definition": "The energy of the saddle less that of the reactants apart. It's negative where the saddle lies below the gas's level.", "eV": {"r²SCAN+rVV10": 0.0, "HSE06-D3(BJ)": -0.15, "rev-vdW-DF2": 0.09, "RPBE": 0.76}, "agreement": "The slab's 3 methods with dispersion disagree on the sign, and span 0.24 eV.", "zero_point_term_to_add_eV": {"r²SCAN+rVV10": -0.01}}, {"quantity": "reverse barrier", "definition": "The energy of the saddle less that of the path's end.", "eV": {"r²SCAN+rVV10": 1.6, "HSE06-D3(BJ)": 1.7, "rev-vdW-DF2": 1.42, "RPBE": 1.34}, "agreement": "The slab's 3 methods with dispersion span 0.28 eV, or 18% of r²SCAN+rVV10's value.", "zero_point_term_to_add_eV": {"r²SCAN+rVV10": -0.02}}, {"quantity": "largest rise", "definition": "Each method's own largest rise from one state to a later one, between the reactants and the products, among the states that it calculated. In r²SCAN+rVV10 it's from the path's start to the saddle.", "eV": {"r²SCAN+rVV10": 0.4, "HSE06-D3(BJ)": 0.4, "rev-vdW-DF2": 0.44, "RPBE": 0.76}, "agreement": "The slab's 3 methods with dispersion span 0.04 eV, or 10% of r²SCAN+rVV10's value.", "zero_point_term_to_add_eV": {"r²SCAN+rVV10": -0.02}}, {"quantity": "adsorption energy", "definition": "The energy of the path's start less that of the reactants apart. It's negative where the gas binds, before it reacts. Only places near the reacting sites were searched.", "eV": {"r²SCAN+rVV10": -0.4, "HSE06-D3(BJ)": -0.55, "rev-vdW-DF2": -0.35, "RPBE": 0.18}, "agreement": "The slab's 3 methods with dispersion agree on the sign, and span 0.20 eV, or 50% of r²SCAN+rVV10's value. RPBE, without dispersion, has the opposite sign to r²SCAN+rVV10.", "zero_point_term_to_add_eV": {"r²SCAN+rVV10": 0.01}}, {"quantity": "reaction energy", "definition": "The energy of the path's end less that of the reactants apart. It's negative where the step releases energy. The product is the minimum in which this path ends, and may not be the lowest.", "eV": {"r²SCAN+rVV10": -1.61, "HSE06-D3(BJ)": -1.84, "rev-vdW-DF2": -1.33, "RPBE": -0.58}, "agreement": "The slab's 3 methods with dispersion agree on the sign, and span 0.51 eV, or 32% of r²SCAN+rVV10's value. RPBE, without dispersion, has the same sign as r²SCAN+rVV10.", "zero_point_term_to_add_eV": {"r²SCAN+rVV10": 0.01}}], "rate_constants": {"about": "log₁₀ of rates in s⁻¹ over one saddle at one site, by harmonic transition-state theory. Each takes its method's energies, and r²SCAN+rVV10's quantum vibrations of the atoms that the zero-point terms cover, with those under 50 cm⁻¹ raised to that. The spread is that of the methods with dispersion. It isn't the whole error, since tunnelling, other paths, anharmonic motion and the other atoms' entropy are left out. None is given where a barrier is too low for the theory, or from a molecule that the method binds by under 3kT. They haven't been checked against measurements, and aren't rates of growth or etching.", "tables": [{"of": "From the gas over the saddle. It's for a free site and an ideal gas at 1 Torr, and holds while adsorbed molecules mostly desorb again. None is given where they would mostly fill the site.", "rates": [{"celsius": 300, "log10_per_second": {"r²SCAN+rVV10": 0.3, "HSE06-D3(BJ)": 1.5, "rev-vdW-DF2": -0.6, "RPBE": -6.5}, "spread_in_decades": 2.1}, {"celsius": 400, "log10_per_second": {"r²SCAN+rVV10": 0.4, "HSE06-D3(BJ)": 1.4, "rev-vdW-DF2": -0.4, "RPBE": -5.4}, "spread_in_decades": 1.8}, {"celsius": 500, "log10_per_second": {"r²SCAN+rVV10": 0.5, "HSE06-D3(BJ)": 1.4, "rev-vdW-DF2": -0.2, "RPBE": -4.5}, "spread_in_decades": 1.6}]}, {"of": "From the path's start over the saddle. The molecule can desorb instead, so this doesn't rank gases by how readily they react.", "rates": [{"celsius": 300, "log10_per_second": {"r²SCAN+rVV10": 8.3, "HSE06-D3(BJ)": 8.2, "rev-vdW-DF2": 7.9, "RPBE": null}, "spread_in_decades": 0.4}, {"celsius": 400, "log10_per_second": {"r²SCAN+rVV10": 8.8, "HSE06-D3(BJ)": 8.7, "rev-vdW-DF2": 8.4, "RPBE": null}, "spread_in_decades": 0.4}, {"celsius": 500, "log10_per_second": {"r²SCAN+rVV10": 9.1, "HSE06-D3(BJ)": 9.1, "rev-vdW-DF2": 8.8, "RPBE": null}, "spread_in_decades": 0.3}]}, {"of": "Backwards from the path's end over the saddle.", "rates": [{"celsius": 300, "log10_per_second": {"r²SCAN+rVV10": -1.8, "HSE06-D3(BJ)": -2.7, "rev-vdW-DF2": -0.3, "RPBE": 0.5}, "spread_in_decades": 2.4}, {"celsius": 400, "log10_per_second": {"r²SCAN+rVV10": 0.2, "HSE06-D3(BJ)": -0.5, "rev-vdW-DF2": 1.6, "RPBE": 2.2}, "spread_in_decades": 2.1}, {"celsius": 500, "log10_per_second": {"r²SCAN+rVV10": 1.8, "HSE06-D3(BJ)": 1.1, "rev-vdW-DF2": 2.9, "RPBE": 3.5}, "spread_in_decades": 1.8}]}]}, "notes": ["A separate search over sites and conformers found no product of this equation alone that lies more than 0.05 eV below this path's."], "states": {"about": "All of these are r²SCAN+rVV10's, unless a key names another method. An atom's number is its place in the cell, and a bonded neighbour is any atom within about 1.3 times the sum of the covalent radii, which at a saddle can be a mere contact. Energies count from the surface before the step, with any arriving gas far away. An imaginary wavenumber is from DFT's curvature along a direction that the optimiser's model gave, so its size is a lower limit. Stiff vibrations are the harmonic ones above 1300 cm⁻¹, of the atoms around the reacting bonds alone. Bader's charges are left out where their basins were doubtful, and on a slab with covalent bonds between like atoms, where their signs can mislead. Löwdin's are on another scale, and are too positive by the electrons that their orbitals miss, as their mean shows. A slab's gap and edges are those of the whole thin slab at its k-points, surface states and underside included, so they aren't the material's own. Those points omit Γ, so they can overstate even the slab's gap, and serve only to compare states. Where a molecule has no bound empty level, its LUMO is a state of its box. The dipole is the whole cell's, and is positive where its positive end is on top.", "in_order": [{"state": "the surface before the step", "is": "a minimum", "bonded_neighbours_Å": {"Ge11": "Ge27 2.41, Ge23 2.41, Ge12 2.52", "Ge12": "Ge24 2.50, Ge28 2.50, Ge11 2.52"}, "loewdin_charges_e": {"Ge11": 0.21, "Ge12": -0.09, "mean of all atoms": 0.03}, "gap_eV": {"r²SCAN+rVV10": 0.78, "HSE06-D3(BJ)": 1.16}, "band_edges_from_the_vacuum_eV": {"r²SCAN+rVV10": {"highest_filled": -5.02, "lowest_empty": -4.24}, "HSE06-D3(BJ)": {"highest_filled": -5.12, "lowest_empty": -3.97}}, "dipole_e_Å": -0.09}, {"state": "the arriving gas", "is": "a molecule of SiHCl₃", "lengths_Å": {"Si145–Cl146": 2.03}, "stiff_vibrations_per_cm": [2303], "bonded_neighbours_Å": {"Si145": "H149 1.47, Cl148 2.03, Cl146 2.03, Cl147 2.03", "Cl146": "Si145 2.03"}, "loewdin_charges_e": {"Si145": 1.09, "Cl146": -0.22, "mean of all atoms": 0.07}, "homo_lumo_gap_eV": {"r²SCAN+rVV10": 7.45, "HSE06-D3(BJ)": 8.21}}, {"state": "the path's start", "is": "a minimum", "energy_eV": -0.4, "lengths_Å": {"Si145–Ge12": 3.98, "Cl146–Ge11": 2.92, "Si145–Cl146": 2.06}, "stiff_vibrations_per_cm": [2299], "bonded_neighbours_Å": {"Ge11": "Ge27 2.42, Ge23 2.42, Ge12 2.54", "Ge12": "Ge28 2.50, Ge24 2.50, Ge11 2.54", "Si145": "H149 1.47, Cl147 2.02, Cl148 2.02, Cl146 2.06", "Cl146": "Si145 2.06"}, "loewdin_charges_e": {"Ge11": 0.2, "Ge12": -0.12, "Si145": 1.06, "Cl146": -0.15, "mean of all atoms": 0.03}, "gap_eV": {"r²SCAN+rVV10": 0.79, "HSE06-D3(BJ)": 1.17}, "dipole_e_Å": 0.05}, {"state": "the saddle", "is": "a saddle", "energy_eV": 0.0, "lengths_Å": {"Si145–Ge12": 2.69, "Cl146–Ge11": 2.54, "Si145–Cl146": 2.2}, "angles_deg": {"Cl146–Si145–Ge12": 84, "Si145–Cl146–Ge11": 99}, "imaginary_wavenumber_per_cm": 35, "stiff_vibrations_per_cm": [2038], "bonded_neighbours_Å": {"Ge11": "Ge23 2.42, Ge27 2.42, Ge12 2.48, Cl146 2.54", "Ge12": "Ge24 2.43, Ge28 2.44, Ge11 2.48, Si145 2.69", "Si145": "H149 1.50, Cl147 2.06, Cl148 2.09, Cl146 2.20, Ge12 2.69", "Cl146": "Si145 2.20, Ge11 2.54"}, "loewdin_charges_e": {"Ge11": 0.21, "Ge12": -0.09, "Si145": 0.93, "Cl146": -0.12, "mean of all atoms": 0.03}, "gap_eV": {"r²SCAN+rVV10": 0.83, "HSE06-D3(BJ)": 1.21}, "dipole_e_Å": -0.47}, {"state": "the path's end", "is": "a minimum", "energy_eV": -1.61, "lengths_Å": {"Si145–Ge12": 2.36, "Cl146–Ge11": 2.2, "Si145–Cl146": 4.15}, "stiff_vibrations_per_cm": [2247], "bonded_neighbours_Å": {"Ge11": "Cl146 2.20, Ge27 2.43, Ge23 2.43, Ge12 2.49", "Ge12": "Si145 2.36, Ge28 2.42, Ge24 2.42, Ge11 2.49", "Si145": "H149 1.48, Cl148 2.06, Cl147 2.07, Ge12 2.36", "Cl146": "Ge11 2.20"}, "loewdin_charges_e": {"Ge11": 0.31, "Ge12": -0.06, "Si145": 0.82, "Cl146": -0.27, "mean of all atoms": 0.03}, "gap_eV": {"r²SCAN+rVV10": 0.82, "HSE06-D3(BJ)": 1.2}, "dipole_e_Å": -0.26}]}, "structures": {"about": "Positions in Å of the reacting groups and the atoms that hold them, with the vacuum along +z. The slab is periodic in its plane, so two bonded atoms may be printed a cell apart. The minima and saddles are r²SCAN+rVV10's.", "the path's start": "Ge11 8.70 7.76 15.15; Ge12 11.11 7.77 15.97; Ge23 7.84 5.68 14.28; Ge24 11.57 5.97 14.30; Ge27 7.83 9.84 14.29; Ge28 11.56 9.57 14.30; Si145 8.58 6.85 18.91; Cl146 7.19 7.70 17.65; Cl147 9.62 8.34 19.81; Cl148 7.59 5.75 20.29; H149 9.47 6.00 18.11", "the saddle": "Ge11 8.57 7.75 15.17; Ge12 10.99 7.76 15.68; Ge23 7.81 5.63 14.28; Ge24 11.59 5.90 14.23; Ge27 7.81 9.88 14.30; Ge28 11.59 9.66 14.27; Si145 10.43 6.86 18.15; Cl146 8.40 7.57 17.70; Cl147 11.71 8.24 18.98; Cl148 9.80 5.89 19.90; H149 10.87 5.62 17.43", "the path's end": "Ge11 8.39 7.77 15.42; Ge12 10.88 7.78 15.49; Ge23 7.84 5.68 14.30; Ge24 11.58 5.83 14.24; Ge27 7.83 9.85 14.29; Ge28 11.55 9.69 14.17; Si145 11.86 8.10 17.62; Cl146 7.72 7.78 17.51; Cl147 13.88 7.68 17.53; Cl148 11.64 10.09 18.13; H149 11.32 7.31 18.74"}, "run_times": ["relaxations with the learned potential PET-MAD and D3(BJ) (144 atoms): 31 s on 8 vCPUs (Intel Xeon).", "r²SCAN+rVV10 relaxation in our DFT code, with the learned potential PET-MAD choosing the steps, 10 runs (144 to 151 atoms): 101 to 1,563 s each on 16 vCPUs (AMD EPYC, Intel Xeon, Intel Xeon 6975P-C).", "r²SCAN+rVV10 single point in our DFT code, with a search for lower electronic states, 12 runs (144 to 149 atoms): 226 to 1,584 s each on 16 vCPUs (AMD EPYC, AMD EPYC 9755, Intel Xeon).", "search for the step's paths with the learned potential PET-MAD and D3(BJ) (149 atoms): 4,688 s on 16 vCPUs (AMD EPYC).", "r²SCAN+rVV10 relaxation of a molecule in our DFT code, with the learned potential PET-MAD choosing the steps (5 atoms): 15 s on 8 vCPUs (AMD EPYC).", "r²SCAN+rVV10 single point of a molecule in our DFT code, with a search for lower electronic states (5 atoms): 18 s on 8 vCPUs (AMD EPYC).", "r²SCAN+rVV10 search for saddles and their ends in our DFT code, with the learned potential PET-MAD choosing the steps (149 atoms): 3,221 s on 16 vCPUs (Intel Xeon).", "rev-vdW-DF2 single point of a molecule in our DFT code, with a search for lower electronic states (5 atoms): 12 s on 8 vCPUs (AMD EPYC).", "RPBE single point of a molecule in our DFT code, with a search for lower electronic states (5 atoms): 7 s on 8 vCPUs (AMD EPYC).", "HSE06-D3(BJ) single point of a molecule in our DFT code, with a search for lower electronic states (5 atoms): 16 s on 8 vCPUs (AMD EPYC).", "rev-vdW-DF2 single point in our DFT code, with a search for lower electronic states (144 atoms): 157 s on 16 vCPUs (AMD EPYC).", "RPBE single point in our DFT code, with a search for lower electronic states (144 atoms): 191 s on 16 vCPUs (Intel Xeon).", "a run of our DFT code that needed more memory, 2 runs (144 to 149 atoms): 476 to 540 s each on 16 vCPUs (AMD EPYC, Intel Xeon).", "HSE06-D3(BJ) single point in our DFT code, with a search for lower electronic states (144 atoms): 1,882 s on 32 vCPUs (AMD EPYC 9755).", "rev-vdW-DF2 single points on 3 structures in our DFT code, with a search for lower electronic states (149 atoms): 688 s on 16 vCPUs (AMD EPYC).", "RPBE single points on 3 structures in our DFT code, with a search for lower electronic states (149 atoms): 643 s on 16 vCPUs (AMD EPYC).", "HSE06-D3(BJ) single points on 3 structures in our DFT code, with a search for lower electronic states (149 atoms): 3,405 s on 32 vCPUs (Intel Xeon).", "r²SCAN+rVV10 force constants by finite differences in our DFT code, 4 runs (144 to 149 atoms): 1,139 to 4,525 s each on 16 vCPUs (AMD EPYC, Intel Xeon).", "r²SCAN+rVV10 force constants by finite differences in our DFT code (5 atoms): 65 s on 8 vCPUs (AMD EPYC).", "search for the lowest product with the learned potential PET-MAD and D3(BJ) (149 atoms): 273 s on 16 vCPUs (AMD EPYC)."]}